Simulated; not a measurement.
{"formula": "Ta3NiAl2N", "space_group": "Fd-3m", "property": "optical response and colour of a metal", "method": {"name": "r²SCAN", "program": "dft", "known_error": "In our tests on 21 metals, its reflectance near 633 nm missed the measured one by 4 percentage points in the median, but by 19 to 28 in copper, TiN and AuAl₂, and in an earlier test by 38 in VN."}, "notes": ["The spectrum is that of independent particles, without local fields or spin–orbit coupling. The free electrons' damping isn't calculated, but taken as 0.1 eV. The transitions between bands are smeared by 0.1 eV, and their lifetimes, which would smooth peaks and dips, are left out.", "A reflectance is a flat surface's at normal incidence, and the colour is that of its mirror reflection in daylight. They and ε are means over polarisations. The film is free-standing and has that mean ε, and the sunlight is AM1.5G. The sphere is far smaller than the wavelength, and a value for a range is a mean over photon energy.", "The lowest plasmon is taken as the first energy at which ε₁ rises through zero with an ε₂ under 2, or under 5 if that zero is sharp. The strongest peak of energy loss can lie far higher. Over 8 eV ε₁ often grazes zero, so the plasmon can be many eV wide, and another zero could have counted. Its energy hasn't been tested against measurement."], "structure": {"origin_choice": 2, "cell": {"a": 11.498}, "sites": [["Ta", "48f", 0.4379, 0.125, 0.125], ["Ni", "16c", 0, 0, 0], ["Al", "32e", 0.2075, 0.2075, 0.2075], ["N", "16d", 0.5, 0.5, 0.5]], "relaxed_in": "r²SCAN", "starting_structure": "a guess, made by putting other elements into another crystal's structure, and relaxing or resizing it with learned potentials"}, "values": {"unscreened_plasma_energy_of_free_electrons_eV": 1.59, "lowest_plasmon_eV": 20.44, "interband_onset_eV": null, "reflectance_percent": {"450 nm": 46, "550 nm": 51, "633 nm": 53, "650 nm": 53}, "permittivity_at_633_nm": {"ε1": 2.5, "ε2": 22}, "interband_ε2": {"0.5 eV": 71, "0.75 eV": 51, "1 eV": 45, "1.25 eV": 26, "1.5 eV": 20, "2 eV": 21, "3 eV": 15, "5 eV": 9.6}, "colour_CIELAB": {"L*": 76, "a*": 1, "b*": 6, "C*": 6}, "sunlight_absorbed_by_an_opaque_piece_percent": 45, "daylight_through_a_10_nm_film_percent": 25, "absorption_of_a_small_sphere_in_water_um2_per_um3": {"400 to 700 nm": 14, "700 to 1350 nm": 5.4}, "mean_interband_ε2_from_800_to_2500_nm": 41}, "ground_state": {"method": "r²SCAN", "program": "dft", "energy_above_hull_meV_per_atom": 0, "magnetic_order": "none"}, "notes_on_the_results": {"notes": ["The mean ε₁ first rises through zero at 0.74 eV, but with an ε₂ of 51 that is too damped to count as a plasmon. The lowest zero that is sharp, or has little loss, is the plasmon at 20.44 eV.", "Up to 8 eV, the mean ε₂ of the transitions between bands has a local peak of 11 at 6.7 eV. It is already over 1 at 0.3 eV, the lowest energy that is looked at, so no onset is given. A clear window, in which it stays under 1 just above the plasmon, is looked for only where the plasmon lies under 5 eV.", "The absorption of a small sphere of it in water has no strong, clear peak between 0.5 and 5 eV, but rises to 46 μm² per μm³ by 5 eV. The sphere's plasmon needs ε₁ near −3.5 and a small ε₂."]}, "run_times": {"this_property": ["r²SCAN single point with independent-particle optics (28 atoms, 6×6×6 k-mesh, 335 bands, k·p interpolation between the k-points): 3.4 min on 4 vCPUs (Intel Xeon)."]}}